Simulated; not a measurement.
{"formula": "Ba4PdP", "space_group": "P2/m", "property": "plasma frequency and Fermi velocity", "method": {"name": "r²SCAN+rVV10", "program": "The DFT code and BoltzTraP2 26.3.1", "known_error": "In our tests on 28 metals, its plasma frequencies missed the measured ones by 13% in the median and were mostly too high, most of all in the magnets Fe and FeSn, at 1.7 and 2.6 times the measured."}, "notes": ["BoltzTraP2 interpolated the bands from 276 irreducible k-points. The sums over the Fermi surface are at 300 K, without spin–orbit coupling. The plasma frequency is Drude's, unscreened. All electrons are taken to have one mean free path λ, which isn't calculated. Correlations that make electrons heavier are left out.", "These are the figures of the magnetic order that is given, and can change much with that order."], "values": {"plasma_frequency_eV": 1.04, "rms_fermi_velocity_1e5_m_per_s": 2.03, "resistivity_times_mean_free_path_1e-16_ohm_m2": 101, "lowest_plasma_frequency_eV": 0.7, "highest_plasma_frequency_eV": 1.34, "resistivity_times_mean_free_path_along_best_axis_1e-16_ohm_m2": 64.4, "resistivity_times_mean_free_path_along_worst_axis_1e-16_ohm_m2": 197}, "structure": {"cell": {"a": 7.79, "b": 4.574, "c": 8.009, "beta": 92.25}, "sites": [["Ba", "2m", 0.2204, 0, 0.3387], ["Ba", "2n", 0.2244, 0.5, 0.8339], ["Pd", "1a", 0, 0, 0], ["P", "1f", 0, 0.5, 0.5]], "relaxed_in": "r²SCAN+rVV10", "starting_structure": "a calculated one from the Alexandria database"}, "ground_state": {"method": "r²SCAN+rVV10", "program": "dft", "energy_above_hull_meV_per_atom": null, "magnetic_order": "antiferromagnetic"}, "notes_on_the_results": {"notes": ["The plasma frequency is 1.34 eV along b, 0.98 at 14° from [10−1] and 0.70 at 12° from [101], with a root mean square of 1.04. On their own k-mesh, these sums have 0.48 states per eV and atom at the Fermi level.", "The resistivity times λ is 64.4 × 10⁻¹⁶ Ω m² along b, 109 at 18° from [10−1] and 197 at 16° from [101], with a harmonic mean of 101.", "The remaining notes are on the crystal's structure and ground state.", "The spin density's absolute value adds up to 1.07 μB per formula unit, and the moments within atomic spheres, without their signs, to 0.04. Before it's relaxed, this state lies 9.0 meV per atom below the one without spin. Another pattern of the spins is too close in energy to rank, so the pattern is in doubt, and with it the bands near the Fermi level. DFT often gives a metal weak moments that the real one lacks, so this one's may not be real.", "The energy above the hull has no value, since the competing phases weren't searched for spins that no one atom holds, which could lower them too. The crystal's state without spin lies at least 61 meV per atom above the hull, by our list of measured and predicted phases in the same method, and perhaps much more."]}, "run_times": {"this_property": ["r²SCAN+rVV10 single point with band energies, 5 runs (12 atoms, 192 k-points, spin-polarised): from 1.9 min (bands at 320 k-points) to 6.4 min (bands at 104 k-points) on 16 vCPUs (Intel Xeon), summing to 19 min.", "BoltzTraP2, band interpolation and Boltzmann transport, 3 runs (12 atoms): from 4 s (12 bands, 40 irreducible k-points) to 4 s (14 bands, 276 irreducible k-points) on 4 vCPUs, summing to 12 s.", "Together these used 5.0 vCPU-hours."]}}